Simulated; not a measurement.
{"reaction": "BBr3 + H2S → BBr2(SH) + HBr", "what": "Exchange of Br in boron tribromide with H2S, in the gas", "ligands": {"SH": "sulfanyl"}, "about": "Each species is calculated as one uncharged molecule in vacuum, in its lowest form found, whatever its form in a real solid, liquid or vapour. Molecules are chosen to fill series, and some have never been made.", "series": ["Exchange of Br in MBr3 with H2S, in the gas", "Exchange of X in BX3 with H2S, in the gas", "Exchange of Br in BBr3 with a co-reactant, in the gas"], "method": {"program": "The DFT code, in Gaussian basis sets, with all electrons and scalar relativity (X2C).", "structures": "Shapes, conformers and spins were searched with the learned potential OrbMol-v2. The lowest few of each spin were then relaxed in PBE0-D3(BJ), which also gave the harmonic vibrations. That used x2c-TZVPPall on C and H, and the energies' basis on other atoms.", "energies": "Single points on those structures, each with a search for lower electronic states, in x2c-TZVPPall (quadruple zeta from K on) with added diffuse functions, and with no counterpoise correction. Open shells are unrestricted, and so is a singlet where that lowers it. Each species has the spin that is lowest in ωB97M-V, which is the main method. ωB97M(2) is a double hybrid.", "CCSD(T)": "On restricted Hartree–Fock orbitals, in x2c-TZVPPall, plus MP2's change on going to x2c-QZVPPall with added diffuse functions. Hf to Hg instead have cc-pwCVTZ-PP and cc-pwCVQZ-PP, with core potentials. The valence is correlated, with any shells just under it, and the rest is frozen. It isn't extrapolated to a complete basis.", "thermal_terms": "An ideal gas at 1 bar, of rigid rotors with PBE0-D3(BJ)'s unscaled harmonic vibrations. The entropy of modes under about 100 cm⁻¹ is damped by Grimme's formula. Only one conformer counts, so entropies and free energies of floppy molecules are rough. All the methods share these terms, and the spin–orbit shift.", "charges_and_bond_orders": "Intrinsic charges and spin populations come from the DFT code's own form of intrinsic atomic orbitals, and bond orders are Wiberg–Mayer indices in similar orbitals.", "spin_orbit_coupling": "Only degenerate radicals' first-order lowering is counted, from their PBE0 orbitals, or for a free atom from the DFT code's built-in PBE atom."}, "check_against_measurements": "This reaction counts as unchecked, as the check had too few cases like it. On 30 measured exchange enthalpies (nearly all the mean, per ligand, of replacing all of a centre's halides, methyls or hydrides with HF or water), ωB97M-V is off by a mean of 5 kJ/mol (11%), and passes the marks that were set beforehand.", "check_of_the_search": "Of 139 random reactions that were searched again, with 2.5 times the effort and other random starts, 0 of 263 species and 2 of 32 saddles came out over 4 kJ/mol lower. The largest fall in a barrier was 41 kJ/mol (13%). The reaction enthalpies moved by a mean of 0.1 kJ/mol (0.04%). That leaves out 1 whose repeat hadn't ended.", "products_less_reactants": {"enthalpy_at_298_K_kJ_per_mol": {"ωB97M-V": -6.6, "PBE0-D3(BJ)": -8.8, "r²SCAN-D4": -8.1, "ωB97M(2)": -5.9, "CCSD(T)": -5.6}, "agreement": "The 5 values agree on its sign. They span 3 kJ/mol, or 50% of ωB97M-V's.", "its_parts_kJ_per_mol": {"ωB97M-V electronic energy": -6.7, "spin–orbit shift": 0.0, "PBE0-D3(BJ) zero-point energy": 0.9, "heating to 298 K": -0.7}, "PBE0-D3(BJ)_entropy_at_298_K_J_per_mol_K": 2, "ωB97M-V_Gibbs_energy_at_1_bar_kJ_per_mol": {"298 K": -7, "500 K": -8, "700 K": -9}, "D3(BJ)_dispersion's_part_of_PBE0's_value_kJ_per_mol": -0.9}, "barrier": {"path": "One step, in the reactant's spin, in which one molecule of the co-reactant binds to the centre, and passes a hydrogen to the leaving ligand's donor atom. No other mechanism was searched, and one may be faster. Any complex of the two reactants isn't calculated here. Where a Lewis acid meets a base such as NH3 or H2O, the barrier from their complex can be higher by 100 kJ/mol or more.", "search": "It's the lowest found in 16 tries with the learned potential OrbMol-v2, refined in PBE0-D3(BJ). It was followed downhill to both sides in PBE0-D3(BJ) too.", "check_against_measurements": "This kind of step is unchecked, as the check had no such case. A check on 9 measured activation energies (of β-hydride elimination from alkyls of B, Al and Ga, and of the decay of SiH4, Si2H6 and GeH4) missed its marks, as only 5 gave a saddle in PBE0. With ωB97M-V added for such saddles, 9 of the same cases give one, and ωB97M-V is off by a mean of 10 kJ/mol (6.3%), and most on Si2H6, whose saddle lies under its products. Its changes between like molecules are 83% off, and too few are clear for a verdict.", "from_the_separate_reactants_to_the_saddle_without_tunnelling": {"enthalpy_at_298_K_kJ_per_mol": {"ωB97M-V": 73.3, "PBE0-D3(BJ)": 48.4, "r²SCAN-D4": 49.7, "ωB97M(2)": 76.4, "CCSD(T)": 74.1}, "agreement": "The 5 values agree on its sign. They span 28 kJ/mol, or 38% of ωB97M-V's.", "its_parts_kJ_per_mol": {"ωB97M-V electronic energy": 78.8, "spin–orbit shift": 0.0, "PBE0-D3(BJ) zero-point energy": -1.7, "heating to 298 K": -3.8}, "PBE0-D3(BJ)_entropy_at_298_K_J_per_mol_K": -142, "ωB97M-V_Gibbs_energy_at_1_bar_kJ_per_mol": {"298 K": 115, "500 K": 145, "700 K": 173}, "D3(BJ)_dispersion's_part_of_PBE0's_value_kJ_per_mol": -13.3}, "saddle_in_PBE0-D3(BJ)": {"imaginary_wavenumber_cm⁻¹": 708, "breaking": [{"bond": "S–H", "length_Å": 1.684, "order": 0.41}, {"bond": "B–Br", "length_Å": 2.386, "order": 0.52}], "forming": [{"bond": "Br–H", "length_Å": 1.652, "order": 0.52}, {"bond": "B–S", "length_Å": 1.924, "order": 0.93}], "moving_hydrogen's_intrinsic_charge_e": 0.17, "centre's_intrinsic_charge_e": -0.09, "atoms_Å": "B 0.000 0.000 0.000; Br -0.537 -1.785 -0.494; Br -1.256 1.153 0.895; Br 0.622 1.066 -2.042; S 1.814 0.025 0.641; H 1.763 0.637 -0.926; H 1.781 1.276 1.132"}}, "rates": {"method": "Transition-state theory for this one path, with no tunnelling or recrossing, for a free precursor molecule in 100 Pa of the co-reactant. It's capped where the step or its reverse would outrun the collisions of hard spheres 5 Å across. Where the two bind by over about 90 kJ/mol, most of the precursor can be held as their complex, and reacts more slowly than this. It's the forward rate alone, in the high-pressure limit, so a small molecule at a reactor's pressure can be far slower, and a surface far faster. The rates aren't checked against measurements, and an error of 10 kJ/mol changes one 8-fold at 300 °C. The methods share their entropies, whose error can be tenfold too, and isn't in the spread.", "200 °C": {"log10_of_the_rate_per_s": {"ωB97M-V": -5.6, "PBE0-D3(BJ)": -2.8, "r²SCAN-D4": -3.0, "ωB97M(2)": -5.9, "CCSD(T)": -5.6}, "spread_across_methods_in_powers_of_ten": 3.1, "in_ωB97M-V": {"set_by": "the saddle", "ΔH_kJ_per_mol": 74, "log10_of_the_prefactor_of_exp(−ΔH/RT)_per_s": 2.6}}, "300 °C": {"log10_of_the_rate_per_s": {"ωB97M-V": -4.1, "PBE0-D3(BJ)": -1.8, "r²SCAN-D4": -1.9, "ωB97M(2)": -4.4, "CCSD(T)": -4.1}, "spread_across_methods_in_powers_of_ten": 2.5, "in_ωB97M-V": {"set_by": "the saddle", "ΔH_kJ_per_mol": 75, "log10_of_the_prefactor_of_exp(−ΔH/RT)_per_s": 2.8}}, "400 °C": {"log10_of_the_rate_per_s": {"ωB97M-V": -3.0, "PBE0-D3(BJ)": -1.1, "r²SCAN-D4": -1.2, "ωB97M(2)": -3.2, "CCSD(T)": -3.1}, "spread_across_methods_in_powers_of_ten": 2.2, "in_ωB97M-V": {"set_by": "the saddle", "ΔH_kJ_per_mol": 76, "log10_of_the_prefactor_of_exp(−ΔH/RT)_per_s": 2.9}}}, "species": [{"species": "BBr3", "name": "boron tribromide", "formula": "BBr3", "spin": "singlet", "starts_relaxed": {"by the learned potential": 16, "by DFT, until clearly higher": 3}, "in_PBE0-D3(BJ)": {"bonds_to_the_centre": [{"ligand": "Br", "count": 3, "distances_Å": {"B–Br": 1.894}, "bond_order": 1.24, "relaxed_force_constant_N_per_m": 291, "ligand's_intrinsic_charge_e": 0.02}], "angles_degrees": {"Br–B–Br": [120]}, "centre's_charge_e": {"intrinsic": -0.05, "Bader": 1.67}, "dipole_moment_D": 0.0, "highest_filled_level_eV": -8.27, "orbital_gap_eV": 6.2, "zero_point_energy_kJ_per_mol": 15.8, "entropy_at_298_K_J_per_mol_K": 324, "strongest_harmonic_infrared_bands_[cm⁻¹,km/mol]": [[834, 570]], "atoms_Å": "B 0.000 0.000 0.000; Br 0.045 -1.893 -0.015; Br -1.156 0.911 1.192; Br 1.111 0.983 -1.178"}}, {"species": "H2S", "name": "hydrogen sulfide", "formula": "H2S", "smiles": "S", "spin": "singlet"}, {"species": "BBr2(SH)", "name": "dibromo(sulfanyl)borane", "formula": "HBBr2S", "spin": "singlet", "starts_relaxed": {"by the learned potential": 24, "by DFT, until clearly higher": 3}, "in_PBE0-D3(BJ)": {"bonds_to_the_centre": [{"ligand": "Br", "count": 2, "distances_Å": {"B–Br": 1.905}, "bond_order": 1.19, "relaxed_force_constant_N_per_m": 282, "ligand's_intrinsic_charge_e": -0.01}, {"ligand": "SH", "count": 1, "distances_Å": {"B–S": 1.781}, "bond_order": 1.35, "relaxed_force_constant_N_per_m": 347, "ligand's_intrinsic_charge_e": 0.12}], "angles_degrees": {"Br–B–Br": [120], "Br–B–S": [117, 123]}, "centre's_charge_e": {"intrinsic": -0.09, "Bader": 1.7}, "dipole_moment_D": 1.14, "highest_filled_level_eV": -8.26, "orbital_gap_eV": 6.63, "zero_point_energy_kJ_per_mol": 40.6, "entropy_at_298_K_J_per_mol_K": 334, "strongest_harmonic_infrared_bands_[cm⁻¹,km/mol]": [[386, 4], [409, 9], [726, 147], [928, 140], [955, 186]], "atoms_Å": "B 0.000 0.000 0.000; Br -0.519 -1.039 1.510; Br -0.999 1.553 -0.471; S 1.427 -0.551 -0.912; H 1.413 0.430 -1.830"}}, {"species": "HBr", "name": "hydrogen bromide", "formula": "HBr", "smiles": "Br", "spin": "singlet"}], "run_times": ["search over shapes, conformers and spins, with the learned potential OrbMol-v2, 4 runs (2 to 5 atoms): 10 to 22 s each on 4 vCPUs (AMD EPYC).", "PBE0-D3(BJ) relaxations and vibrations, in the DFT code, 4 runs (2 to 5 atoms): 6 to 361 s each on 4 vCPUs (AMD EPYC).", "single points in four functionals, with PBE0's charges and bond orders, in the DFT code, 5 runs (2 to 7 atoms): 10 to 112 s each on 4 vCPUs (AMD EPYC).", "CCSD(T) in a triple-zeta basis, and MP2 in a quadruple-zeta one, in the DFT code, 2 runs (4 to 5 atoms): 26 to 27 s each on 8 vCPUs (AMD EPYC).", "CCSD(T) in a triple-zeta basis, and MP2 in a quadruple-zeta one, in the DFT code, 2 runs (2 to 3 atoms): 3 to 7 s each on 4 vCPUs (AMD EPYC).", "search for the saddle point, with the learned potential OrbMol-v2 (7 atoms): 72 s on 4 vCPUs (AMD EPYC).", "PBE0-D3(BJ) saddle search and vibrations, in the DFT code (7 atoms): 650 s on 4 vCPUs (AMD EPYC).", "CCSD(T) in a triple-zeta basis, and MP2 in a quadruple-zeta one, in the DFT code (7 atoms): 60 s on 16 vCPUs (AMD EPYC)."]}